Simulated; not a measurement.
{"fragment": "Ni(EtCp)2", "formula": "NiC14H18", "abbreviations": {"EtCp": "ethylcyclopentadienyl, C7H9"}, "face": "Ni₂Al₃(10-11)", "about": "Part of a network of reactions for the thermal atomic layer deposition of Ni2Al3 on itself. The slab was cut from the crystal at rev-vdW-DF2's lattice (a = 4.023, c = 4.895 Å), and is 8.5 Å thick, with its lowest 56% of atoms held and Al outermost. In rev-vdW-DF2 it had the lowest surface energy of 27 endings of 9 low-index faces that aren't polar, each in its smallest cell, at chemical potentials midway between those of the film's equilibria with its two neighbouring solids. In rev-vdW-DF2's tests of this slab with Cl, CO and an adatom, a finer k-mesh than the energies' moved an energy of adsorption by up to 0.01 eV (0.9%), a wider cell (where the site was the same) by 0.01 eV (0.9%), and more held layers by 0.04 eV (2.9%), where the percentages are of those energies' mean size.", "method": "Plane-wave PAW DFT. rev-vdW-DF2 made the structures and vibrations, from starts that learned potentials proposed, and r²SCAN+rVV10, optB88-vdW and RPBE are single points on those structures. optB88-vdW is close kin to rev-vdW-DF2, so their agreement shows little, and RPBE has no dispersion, so it binds large fragments too weakly. A star marks what is adsorbed. Each fragment is alone in its cell on a clean face, where a film that grows is crowded and rough. Energies are electronic, with no zero-point energy unless they say so. The slab is Al96Ni48, with its lowest 80 atoms held, in a cell of 1.93 nm² by 27.5 Å, with a dipole correction. Its k-mesh is 2×2 shifted for structures and 3×3 for energies, which are extrapolated from a Gaussian smearing of 0.2 eV. Each energy had a search for lower electronic states. rev-vdW-DF2's also tested for a magnet, and the other methods have spin only where it found one. Free molecules and solids were relaxed in rev-vdW-DF2 too, in cells and meshes of their own, and each method has one cutoff for them and the slab. Atoms count as bonded within 1.22 times the sum of their covalent radii plus 0.1 Å, and hollows of different stacking aren't told apart. Wavenumbers are with the slab held still, so by the reduced mass the stretch of a bond to one of its atoms is too low, by up to about half where that atom is much the lighter.", "search": "The learned potential PET-MAD relaxed 112 starts, which were made by bringing the free molecule down onto the face, so a form that lies behind a barrier isn't among them. It then tried 96 changes to the lowest. Another learned potential relaxed 144 more starts. DFT relaxed 4 of the proposed structures. Its metal stayed off the slab. ", "known_errors": ["Against 9 binding energies of H, O and small molecules on Ru, Rh and Ir, derived from measurements, the mean absolute error was 0.33 eV (29% of the mean size) in rev-vdW-DF2, 0.49 (43%) in r²SCAN+rVV10, 0.33 (29%) in optB88-vdW and 0.29 (25%) in RPBE. In rev-vdW-DF2, all of them were too strong. RPBE's error is mostly that of NH₃ and two alkanes, which it binds too weakly or not at all. In rev-vdW-DF2, 7 differences between them of over 0.2 eV (0.61 on average) were 25% off, and 100% had the right sign. So rev-vdW-DF2 missed our pass mark (0.2 eV and 25%, with differences under 50% off and 85% right in sign). Trends between faces are barely tested. No measured case had a halogen, a precursor or a large ligand, or was on Mo or a compound.", "In all 26 whole reactions that were checked against tabulated enthalpies (of metal halides, carbonyls and RuO₄), all four methods put the way from the gaseous precursor to the film too far uphill, by a mean 1.6 to 1.9 eV a molecule (47% to 57% of the mean size). Their spread doesn't show this error, and how it's shared among the steps is unknown.", "A random 75 early fragments were searched again, about three times as hard and from another seed. In rev-vdW-DF2 that found a state over 0.1 eV lower (3% of a mean formation energy) in 6 of them, by at most 0.8 eV. The larger ones among them had had about 50 to 65 starts on PET-MAD, where later ones have 112."], "adsorption_energy_eV": {"reaction": "Ni(EtCp)2(g) → Ni(EtCp)2*", "unpaired_electrons_in_the_gas": 2, "rev-vdW-DF2": -2.09, "r²SCAN+rVV10": -1.79, "optB88-vdW": -2.19, "RPBE": -0.69, "range": "1.50 eV, 89% of their mean size (0.40 eV without RPBE)", "signs": "agree"}, "formation_energy_eV": {"reaction": "Ni(solid) + 14 CH4(g) → Ni(EtCp)2* + 19 H2(g)", "rev-vdW-DF2": 13.03, "r²SCAN+rVV10": 14.83, "optB88-vdW": 12.86, "RPBE": 16.32, "range": "3.46 eV, 24% of their mean size (1.97 eV without RPBE)", "signs": "agree"}, "desorption": {"about": "Whole, by detailed balance with an ideal gas, assuming that every collision sticks with no barrier, on 15 sites a nm². It may react sooner. The adsorbate's atoms vibrate harmonically on a rigid slab, with imaginary modes and those under 50 cm⁻¹ raised to that, which understates the entropy of what is loosely bound.", "°C": [200, 300, 400], "rev-vdW-DF2_zero_point_change_on_adsorbing_eV": -0.0, "free_energy_of_adsorption_at_10_Pa_eV": {"rev-vdW-DF2": [-0.52, -0.19, 0.14], "r²SCAN+rVV10": [-0.21, 0.12, 0.44], "optB88-vdW": [-0.61, -0.28, 0.04]}, "log10_rate_constant_per_s": {"rev-vdW-DF2": [-1.8, 2.0, 4.7], "r²SCAN+rVV10": [1.4, 4.7, 6.9], "optB88-vdW": [-2.8, 1.2, 4.0], "range": [4.2, 3.5, 2.9]}, "unbound_at_this_structure_or_too_weakly_bound_for_a_rate_in": ["RPBE"]}, "in_rev-vdW-DF2": {"bonded": "C to 1 Al (×2)", "bonds_to_the_slab_Å": {"C30–Al(s)": [2.07], "C32–Al(s)": [2.08]}, "own_bonds_Å": {"C2–C6": 1.53, "Ni1–C9": 2.1, "C6–C9": 1.5, "Ni1–C10": 2.1, "C9–C10": 1.44, "Ni1–C12": 2.16, "C10–C12": 1.43, "Ni1–C14": 2.12, "C12–C14": 1.42, "Ni1–C16": 2.09, "C9–C16": 1.43, "C14–C16": 1.44, "C18–C22": 1.53, "Ni1–C25": 2.06, "C22–C25": 1.5, "Ni1–C26": 1.92, "C25–C26": 1.44, "Ni1–C28": 2.01, "C26–C28": 1.44, "C28–C30": 1.49, "C25–C32": 1.5, "C30–C32": 1.55}, "bader_charge_e": -1.25, "bader_charges_e": {"Ni1": 0.55, "C2": 0.03, "C6": 0.07, "C9": -0.09, "C10": -0.13, "C12": -0.1, "C14": -0.12, "C16": -0.13, "C18": 0.03, "C22": 0.05, "C25": -0.09, "C26": -0.15, "C28": -0.12, "C30": -0.55, "C32": -0.55}, "work_function_eV": {"clean": 3.88, "with_it": 3.99}, "largest_move_of_a_slab_atom_Å": 0.43, "wavenumbers_cm-1": "30 36 41 52 54 94 95 105 114 132 157 172 191 223 237 242 254 286 304 342 391 401 409 416 488 559 575 586 595 601 617 740 750 753 763 778 792 804 821 823 847 855 877 892 921 947 968 970 984 1006 1030 1033 1040 1041 1047 1051 1062 1124 1174 1186 1200 1215 1219 1246 1255 1294 1300 1334 1334 1355 1357 1362 1383 1387 1397 1427 1436 1441 1448 1455 1466 2794 2901 2910 2925 2926 2931 2939 2956 2990 3000 3005 3013 3058 3081 3119 3126 3136 3149", "poses_and_their_eV_above_it_on_the_structures_mesh": [["C to 1 Al (×2)", 0.0], ["C to 1 Al (×2)", 0.04], ["C to 1 Al (×2)", 0.05]], "structure_Å": "Ni1 0.00 0.00 4.65; C2 3.71 1.11 4.75; H3 3.37 0.50 3.89; H4 4.46 1.82 4.38; H5 4.21 0.43 5.46; C6 2.54 1.84 5.40; H7 2.91 2.43 6.26; H8 2.12 2.58 4.69; C9 1.43 0.95 5.87; C10 0.10 1.37 6.24; H11 -0.26 2.40 6.20; C12 -0.64 0.25 6.70; H13 -1.67 0.26 7.05; C14 0.19 -0.90 6.57; H15 -0.08 -1.92 6.82; C16 1.47 -0.47 6.07; H17 2.33 -1.11 5.87; C18 0.94 -3.51 3.74; H19 1.30 -3.12 4.70; H20 0.73 -4.58 3.86; H21 1.76 -3.42 3.00; C22 -0.30 -2.75 3.27; H23 -0.65 -3.21 2.31; H24 -1.13 -2.89 3.99; C25 -0.08 -1.28 3.05; C26 -1.12 -0.30 3.12; H27 -2.18 -0.47 3.30; C28 -0.45 0.96 2.95; H29 -0.97 1.93 3.01; C30 0.81 0.78 2.18; H31 1.66 1.38 2.57; C32 1.06 -0.75 2.24; H33 2.05 -1.00 2.65; Al(s) 0.65 1.40 0.20; Al(s) 1.19 -1.42 0.27"}, "run_times": ["a search for a fragment's poses with the learned potential PET-MAD (177 atoms): 2,624 s on 16 vCPUs (Intel Xeon).", "relaxations with a learned potential, and not DFT (177 atoms): 28 s on one shared H100.", "rev-vdW-DF2 relaxation of a slab, 5 runs (144 to 177 atoms): 128 to 798 s each on 16 vCPUs (AMD EPYC, Intel Xeon).", "rev-vdW-DF2 single point on a slab, with a search for lower electronic states, 2 runs (144 atoms): 99 to 707 s each on 16 vCPUs (AMD EPYC, Intel Xeon).", "r²SCAN+rVV10 single point on a slab, with a search for lower electronic states, 2 runs (144 to 177 atoms): 380 to 657 s each on 16 vCPUs (Intel Xeon).", "optB88-vdW single point on a slab, with a search for lower electronic states, 2 runs (144 to 177 atoms): 102 to 232 s each on 16 vCPUs (AMD EPYC, Intel Xeon).", "RPBE single point on a slab, with a search for lower electronic states, 2 runs (144 to 177 atoms): 76 to 222 s each on 16 vCPUs (AMD EPYC, Intel Xeon).", "a run of the DFT code that needed more memory (177 atoms): 418 s on 16 vCPUs (Intel Xeon).", "rev-vdW-DF2 single point on a slab, with a search for lower electronic states (177 atoms): 323 s on 32 vCPUs (AMD EPYC).", "rev-vdW-DF2 force constants of an adsorbate by finite differences in the DFT code, 6 runs (177 atoms): 1,171 to 5,555 s each on 16 vCPUs (AMD EPYC, Intel Xeon)."]}